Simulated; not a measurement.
{"property": "binding energies and charge levels of a defect pair", "host": "rutile TiO₂", "formula": "TiO2", "space_group": "P4_2/mnm", "defect": "Al on a site of Ti next to F on a site of O", "symbol": "Al_Ti–F_O", "method": "The defects' values and the gaps are calculated by DFT, and not measured. The main ones are the hybrid HSE06's, with r²SCAN's beside them where those were obtained. The program is the DFT code, a plane-wave PAW code, at 420 eV, with one mean-value k-point in each supercell. In every functional the cell is held at r²SCAN's lattice, and the host's sites and the distances between them are r²SCAN's. At each charge r²SCAN relaxed many starts in the small cell (sites, bonds made or broken, spins and random moves), and the best of those in the main cell. HSE06 then relaxed the best few at the charges that might be stable, with further starts where a carrier might settle on one atom. Charged cells have Kumagai and Oba's correction (Phys. Rev. B 89, 195205), by our own code, with the static permittivity. Band edges are the perfect crystal's in the same functional, a hybrid's from a coarse mesh plus r²SCAN's change to a fine one, and they aren't shifted to the measured gap. As a check of the size, r²SCAN's lowest structures were relaxed again in the large cell. There is no spin–orbit coupling, dispersion term or vibrational energy. Each run's spin is collinear and fixed. Open shells with no net spin were tried only on dangling bonds in a covalent crystal, or where some moments had turned over by themselves. Holes on separate anions were mostly tried only with parallel spins, so their net spin is undecided.", "known_error": "Against 60 measured levels of pairs, most of them in Si and none a deep one in an oxide, this method's HSE06 missed by 0.09 eV on average and by at most 0.42, so close levels or spins may be in the wrong order, and 14 of the 60 came out metastable or at or beyond a band's edge. Against 18 measured binding energies HSE06 missed by 0.21 eV on average and by at most 0.74, nearly always binding too strongly. Other functionals' values weren't checked against measurements. Levels in wide-gap oxides and nitrides are probably less sure, since they move with the share of exact exchange. The large cell moved about 95% of r²SCAN's levels and bindings by 0.09 eV or less, though it tends to move a layered host's further. Searching 61 defects again, with three times the random moves, found a lower state in HSE06 for 5 of them, by 0.2 to 0.5 eV, and at 7 of 183 stable charges.", "definitions": "The two parts are nearest neighbours of their kinds of site, and an interstitial lies beside its partner or on an atom beside it. A binding energy is the separate parts' energy less the pair's, so it's positive where they attract. At a fixed charge the parts share it in the cheapest way that their counted states allow, which may leave a hole (h⁺) or an electron (e⁻) to the crystal. At a given Fermi level each has its own stable charge, and electrons come and go at that level. A neutral defect is the lowest of its neutral state and its charged ones with their carriers given to the crystal, at the band's edge or self-trapped. Each charge has the lowest sites, shape and spin that were found for it, so a level may join states on unlike sites. Levels are thermodynamic. Stable charges, structures and unlabelled values are HSE06's. A level at or just beyond an edge is of a localised state, and may lie inside the real gap, above all where HSE06's is too narrow. Another functional's values are for the same charges, from its own valence band, and may lie outside its own gap. They're left out where no such state was obtained in it, or its lowest isn't counted. A state isn't counted if a carrier has over 30% of its weight spread on the far half of the atoms, so shallow, hydrogen-like levels are missing, and such a donor or acceptor shows as charged across the gap. Nor is one in which the host breaks down at an extreme charge, by joining its anions with more holes than the parts bring or by further atoms leaving their sites, though most that have a milder charge's shape do count, as do most pairs with v_O at +2. Such states weren't searched in full. A state's energy is its cell's less the perfect cell's, with its electrons exchanged at the valence band's top and no reservoir for its atoms. Its nearest atoms are in Å from its middle. An atom's moment is the spin in its share of the cell, which can be a neighbour's dangling bond's. A small v is a vacancy.", "notes_with_values_in_HSE06_unless_they_name_another_method": ["Some of these results are doubtful; see the notes after them."], "band_gap_eV": {"HSE06": 3.38, "r2SCAN": 2.22}, "binding_energies": {"at_fixed_charge": [{"reaction": "Al_Ti(0) + F_O(+1) → Al_Ti–F_O(+1)", "binding_eV": {"HSE06": 0.11}}, {"reaction": "Al_Ti(-1) + F_O(+1) → Al_Ti–F_O(0)", "binding_eV": {"HSE06": 0.13, "r2SCAN": 0.11, "r2SCAN_in_the_large_cell": 0.1}}, {"reaction": "Al_Ti(-1) + F_O(0) → Al_Ti–F_O(-1)", "binding_eV": {"HSE06": 0.09}}], "by_fermi_level_in_HSE06": [{"fermi_level": "the host's own trapped hole's", "reaction": "Al_Ti(+1) + F_O(+1) + e⁻ → Al_Ti–F_O(+1)", "binding_eV": {"HSE06": 0.0}}, {"fermi_level": "mid-gap", "reaction": "Al_Ti(-1) + F_O(+1) → Al_Ti–F_O(0)", "binding_eV": {"HSE06": 0.13}}, {"fermi_level": "the host's own trapped electron's", "reaction": "Al_Ti(-1) + F_O(0) → Al_Ti–F_O(-1)", "binding_eV": {"HSE06": 0.09}}], "between_neutral_defects_in_HSE06": {"binding_eV": {"HSE06": 2.92}, "with_their_carriers_in_the_crystal": []}, "further_apart_in_r2SCAN": {"charge": 0, "about": "Some pairings beyond nearest neighbours, on the nearest pair's kinds of site, each relaxed once at its spin, with no search. A negative energy means that it's bound more strongly.", "pairings": [{"sites_apart_Å": 3.49, "energy_above_the_nearest_pair_eV": {"r2SCAN": 0.15}}, {"sites_apart_Å": 3.56, "energy_above_the_nearest_pair_eV": {"r2SCAN": 0.15}}, {"sites_apart_Å": 4.08, "energy_above_the_nearest_pair_eV": {"r2SCAN": 0.18}}, {"sites_apart_Å": 4.52, "energy_above_the_nearest_pair_eV": {"r2SCAN": 0.12}}, {"sites_apart_Å": 4.57, "energy_above_the_nearest_pair_eV": {"r2SCAN": 0.14}}]}}, "stable_charges_in_HSE06": [1, 0, -1], "charge_transition_levels": [{"transition": "(+1/0)", "above_valence_band_eV": {"HSE06": 0.3}, "below_conduction_band_in_HSE06_eV": 3.08}, {"transition": "(0/-1)", "above_valence_band_eV": {"HSE06": 3.15}, "below_conduction_band_in_HSE06_eV": 0.24}], "parts_alone": {"Al_Ti": {"stable_charges_in_HSE06": [1, 0, -1], "charge_transition_levels": [{"transition": "(+1/0)", "above_valence_band_eV": {"HSE06": 0.31}, "below_conduction_band_in_HSE06_eV": 3.08}, {"transition": "(0/-1)", "above_valence_band_eV": {"HSE06": 0.32}, "below_conduction_band_in_HSE06_eV": 3.06}]}, "F_O": {"stable_charges_in_HSE06": [1, 0], "charge_transition_levels": [{"transition": "(+1/0)", "above_valence_band_eV": {"HSE06": 3.11}, "below_conduction_band_in_HSE06_eV": 0.28}]}}, "states": [{"method": "HSE06", "charge": 1, "stable_for_fermi_levels_eV": [0.0, 0.3], "net_spin_μB": 1, "structure": "One Al lies on a 6-fold site of Ti, with 5 O at 1.86 to 1.95 Å and 1 F at 1.92 Å. One F lies on a 3-fold site of O, with 1 Al at 1.92 Å, 2 Ti at 2.16 to 2.21 Å and 8 O at 2.48 to 2.78 Å. Those two atoms are 1.92 Å apart. Its largest moments, in μB, are 0.88 on O.", "energy_eV": {"HSE06": 1719.905}, "of_which_Kumagai_Oba_correction_eV": -0.106, "nearest_atoms": ["Al 0.47 -0.47 -0.69", "F -0.47 0.47 0.69", "O 1.28 -1.28 0.76", "O 1.29 -1.30 -2.16", "O 1.75 0.97 -0.71", "O -0.97 -1.75 -0.72", "O -0.49 0.49 -2.09", "Ti 0.49 -0.51 2.36", "Ti -2.03 2.03 0.76"], "next_state_found": {"method": "HSE06", "higher_by_eV": {"HSE06": 0.03}, "net_spin_μB": 1, "structure": "One Al lies on a 6-fold site of Ti, with 5 O at 1.85 to 1.94 Å and 1 F at 1.92 Å. One F lies on a 3-fold site of O, with 1 Al at 1.92 Å, 2 Ti at 2.19 Å and 9 O at 2.48 to 2.82 Å. Those two atoms are 1.92 Å apart. Its largest moments, in μB, are 0.87 on O."}}, {"method": "HSE06", "charge": 0, "stable_for_fermi_levels_eV": [0.3, 3.15], "net_spin_μB": 0, "structure": "One Al lies on a 6-fold site of Ti, with 5 O at 1.88 to 1.95 Å and 1 F at 1.91 Å. One F lies on a 3-fold site of O, with 1 Al at 1.91 Å, 2 Ti at 2.17 to 2.23 Å and 8 O at 2.47 to 2.81 Å. Those two atoms are 1.91 Å apart.", "energy_eV": {"HSE06": 1720.205}, "of_which_Kumagai_Oba_correction_eV": 0, "nearest_atoms": ["Al 0.46 -0.45 -0.70", "F -0.46 0.45 0.70", "O 1.31 -1.31 -2.13", "O 1.29 -1.29 0.77", "O -0.46 0.46 -2.10", "O 1.80 0.96 -0.67", "O -0.96 -1.80 -0.67", "Ti 0.50 -0.53 2.39", "Ti -2.03 2.03 0.78"]}, {"method": "HSE06", "charge": -1, "stable_for_fermi_levels_eV": [3.15, 3.38], "net_spin_μB": 1, "structure": "One Al lies on a 6-fold site of Ti, with 5 O at 1.87 to 1.96 Å and 1 F at 1.91 Å. One F lies on a 3-fold site of O, with 1 Al at 1.91 Å, 2 Ti at 2.18 to 2.20 Å and 9 O at 2.46 to 2.81 Å. Those two atoms are 1.91 Å apart. Its largest moments, in μB, are 0.73 on Ti.", "energy_eV": {"HSE06": 1723.35}, "of_which_Kumagai_Oba_correction_eV": 0.057, "nearest_atoms": ["Al 0.46 -0.46 -0.70", "F -0.46 0.46 0.70", "O 1.31 -1.31 -2.14", "O 1.28 -1.28 0.78", "O -0.45 0.45 -2.10", "O 1.81 0.95 -0.67", "O -0.95 -1.81 -0.68", "Ti 0.53 -0.56 2.36", "Ti -2.00 2.03 0.78", "Ti 2.68 -2.68 0.79"]}], "search": {"charges_tried": [-2, -1, 0, 1, 2], "r2SCAN_relaxations_in_the_small_cell": 210, "r2SCAN_relaxations_in_the_main_cell": 9, "HSE06_relaxations": 11}, "host_crystal": {"lattice": "relaxed in r²SCAN", "primitive_cell_Å": ["0.0000 0.0000 2.9535", "4.5969 0.0000 0.0000", "0.0000 4.5969 0.0000"], "atoms_Å": ["Ti 0.0000 0.0000 0.0000", "Ti 2.2985 2.2985 1.4767", "O 1.4004 1.4004 0.0000", "O 3.1965 3.1965 0.0000", "O 0.8980 3.6989 1.4767", "O 3.6989 0.8980 1.4767"], "static_permittivity_in_r2SCAN_xx_yy_zz": ["taken as 300, since a polar vibration is very soft", "taken as 300, since a polar vibration is very soft", "taken as 300, since a polar vibration is very soft"], "supercells": {"small": {"atoms": 78, "nearest_image_Å": 9.7}, "main": {"atoms": 144, "nearest_image_Å": 12.8, "matrix": [[3, 0, 2], [-3, 2, 0], [-3, 0, 2]], "k_point": [0.23, -0.23, 0.25]}, "large": {"atoms": 324, "nearest_image_Å": 16.4}}}, "notes_on_the_results": {"notes_with_values_in_HSE06_unless_they_name_another_method": ["This host has a very soft polar vibration, so its defects' energies depend more than most on the cell and the lattice.", "In HSE06 the host traps a hole by itself, 0.20 eV from the band's edge, so a further one that a defect holds no more than 0.05 eV deeper isn't counted.", "In HSE06 the host traps an electron by itself, 0.10 eV from the band's edge, so a further one that a defect holds no more than 0.05 eV deeper isn't counted."]}, "run_times": ["search of many r²SCAN relaxations, four at a time, in the small cell, 8 runs (78 atoms): 395 to 1,303 s each on 16 vCPUs (AMD EPYC).", "r²SCAN relaxation, in the main cell, 15 runs: 44 to 311 s each on 8 vCPUs (AMD EPYC).", "HSE06 band edges, in the primitive cell (6 atoms): 9 s on 32 vCPUs (AMD EPYC).", "r²SCAN band edges, in the primitive cell, 2 runs (6 atoms): 6 to 11 s each on 32 vCPUs (AMD EPYC).", "HSE06 relaxation, in the main cell, 12 runs: 6 to 21 s each on one H100.", "r²SCAN relaxation, in the large cell: 66 s on 32 vCPUs (AMD EPYC).", "r²SCAN relaxation, in the large cell: 8 s on one H100."]}